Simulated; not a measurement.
{"formula": "Rb3La2PuS6", "space_group": "C2/m", "property": "refractive index and optical absorption", "method": {"name": "r²SCAN+rVV10 by independent particles, moved to HSE06's gap, without excitons, local fields, phonons or spin–orbit coupling", "program": "dft", "known_error": "We have no test on magnets, and in our tests on 54 other crystals with direct gaps over 1.2 eV, it missed the refractive index measured below the gap by 3% on average."}, "notes": ["Spin–orbit coupling, which is left out, splits a partly filled f shell, and may change the gap and this spectrum markedly.", "The onsets share the error of HSE06's gap. We have no test on such magnets, and in our tests on four magnetic dioxides of actinides HSE06 missed the measured gap by 0.3 eV on average.", "Coordinates of k are in the reciprocal axes of the conventional cell.", "The remaining notes are on the crystal's structure and ground state.", "A partly filled 5f shell has several states in r²SCAN, and a calculation can end in one that is up to 0.1 eV per atom above the lowest, with another gap and another ranking of the magnetic orders.", "r²SCAN puts the filled 5f levels of plutonium too high and the empty ones too low, so the real gap may be much wider than r²SCAN's.", "With spin–orbit coupling a gap in r²SCAN+rVV10 is usually too narrow, so it needn't be nearer the real one than the gap without.", "r²SCAN+rVV10 can choose the wrong magnetic order, or give one to a crystal that really has none."], "caution": "Some of these results are doubtful; see the notes after them.", "structure": {"cell": {"a": 7.35, "b": 12.78, "c": 7.981, "beta": 107.96}, "sites": [["Rb", "2a", 0, 0, 0], ["Rb", "4g", 0, 0.3326, 0], ["La", "4h", 0, 0.1666, 0.5], ["Pu", "2d", 0, 0.5, 0.5], ["S", "4i", 0.2406, 0, 0.6993], ["S", "8j", 0.2289, 0.3367, 0.699]], "relaxed_in": "r²SCAN+rVV10", "starting_structure": "a calculated one from the Alexandria database"}, "values": {"refractive_index_at_long_wavelengths": 2.04, "electronic_permittivity": 4.17, "refractive_index_at_589_nm": 2.11, "refractive_index_at_589_nm_by_polarisation": {"nearly perpendicular to the ab plane": 2.01, "at 3° from a": 2.15, "along b": 2.16}, "birefringence_at_long_wavelengths": 0.121, "birefringence_at_589_nm": 0.147, "abbe_number": 20, "onset_of_direct_absorption_at_1_per_μm_eV": 2.93, "onset_above_band_gap_eV": 0.3, "onset_of_direct_absorption_at_10_per_μm_eV": 4.48, "direct_absorption_at_589_nm_per_μm": 0, "efficiency_of_an_ideal_solar_cell_0.5_μm_thick_by_direct_absorption_percent": 2.8}, "ground_state": {"method": "r²SCAN+rVV10", "program": "dft", "energy_above_hull_meV_per_atom": 2, "magnetic_order": "ferromagnetic", "kind_of_order_is_decided_in_this_method": false}, "notes_on_the_results": {"notes": ["Every transition is moved up by 1.84 eV, which makes the least direct gap 2.87 eV, as in HSE06. The band gap in HSE06 is 2.63 eV, and without phonons nothing is absorbed between the two.", "The transition across r²SCAN+rVV10's least direct gap, at the zone-boundary point k = (0, 1, 0.5), is forbidden or nearly so: its Kane energy 2|p|²/m is under 0.01 eV. The first transition at that point whose mean Kane energy is 1 eV or more lies 2.93 eV higher.", "Some polarisation reaches 1 per μm at 2.91 eV, but from 3.00 to 3.29 eV none does, and only at 3.42 eV do they all. The first polarisation lies along b and the last at 45° from c, 90° apart. In between, the strongest absorption falls back to 0.09 per μm, at 3.14 eV.", "Up to 10 eV, the mean ε₂, smoothed by 0.1 eV, has peaks of 1.4 at 4.7 eV, 5.7 at 6.6 eV and 6.5 at 8.8 eV.", "Sunlight (AM1.5G) offers 4.8 mA/cm² above the band gap of 2.63 eV, of which a film 500 nm thick on a mirror, with no reflection at its front, absorbs 1.3 by direct transitions. With only the radiative loss of a perfect absorber with that gap, a film's efficiency would be 2.8%. That is as uncertain as the absorption near the edge.", "The shift exceeds the gap that it corrects, so the strength of the absorption near the edge is uncertain. Where that absorption is strong, the index is uncertain too, even at long wavelengths. In a magnet one shift for all transitions is crude, and those within an ion's own shell, which colour many such crystals, are missing. With Pu, spin–orbit coupling could lower the edge by anything from almost nothing to about 1.2 eV, and no value from this spectrum is corrected for that. If p, d or f levels of Pu form a band edge, spin–orbit coupling mixes them, which can brighten a weak or forbidden transition, though not one that parity forbids, and can shrink the spread between polarisations. r²SCAN+rVV10 misplaces the f levels of La and Pu, so the transitions from or to them are unreliable.", "A weaker band lies below the main absorption, and the onset at 1 per μm may be either's.", "The remaining notes are on the crystal's structure and ground state.", "The ground state's moments on plutonium are the spins alone, without the orbital moments that spin–orbit coupling brings. The real moments on plutonium, and their order, may be quite different, or they may vanish.", "The magnetic order is undecided, since the lowest states are too close to rank with confidence. The spins lie 7.4 Å or more apart and hardly couple, so they would be paramagnetic at all but the lowest temperatures."]}, "run_times": {"this_property": ["HSE06 single point with band energies, 2 runs (12 atoms, 3×3×3 k-mesh, bands at 7 k-points, spin-polarised): 9.8 to 25 min each on 16 vCPUs (Intel Xeon).", "PBEsol+U single point, 2 runs (12 atoms, 8 k-points, spin-polarised): 14 to 18 s each on 4 vCPUs (Intel Xeon).", "PBEsol+U search for the lowest filling of the orbitals (12 atoms, 8 k-points, spin-polarised, light settings): 2.1 min on 4 vCPUs (Intel Xeon).", "r²SCAN+rVV10 single point with independent-particle optics, 2 runs (12 atoms, 120 k-points, spin-polarised): 62 s (1 k-point for the optics, 56 empty bands) and 17 min (99 empty bands, k·p interpolation between the k-points) on 16 vCPUs (Intel Xeon).", "Together these used 14 vCPU-hours."]}}